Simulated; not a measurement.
{"formula": "AgGaS2", "space_group": "Pmn2_1", "property": "spin–orbit splittings at the band edges", "method": {"name": "r²SCAN with spin–orbit coupling", "program": "dft", "known_error": "In our tests on 11 semiconductors with no atom heavier than tellurium, r²SCAN's split-off energies were typically 5% under the measured ones (in Carrier and Wei, arXiv:cond-mat/0403409), while its gaps are usually too narrow, and its spin splittings have had only one test against measurement (Sakano et al., arXiv:1205.3005)."}, "notes": ["The bands, and so the gap, were made self-consistent with spin–orbit coupling, with no atom moved.", "Coordinates of k are in the reciprocal axes of the conventional cell.", "The remaining notes are on the crystal's structure and ground state.", "r²SCAN puts Cu's and Ag's filled d levels too high, so such a compound's gap is typically 0.6 to 1.1 eV too narrow, and can close."], "caution": "Some of these results are doubtful; see the notes after them.", "values": {"r²SCAN_gap_without_the_coupling_eV": 0.15, "r²SCAN_gap_with_the_coupling_eV": 0.15, "valence_top_at": "zone-boundary point k = (0, 0.5, 0)", "conduction_bottom_at": "Γ", "valence_spin_splitting_meV": 0, "valence_spin_splitting_coefficient_α_eV_Å": 0.12, "conduction_spin_splitting_meV": 0, "conduction_spin_splitting_coefficient_α_eV_Å": 0.23}, "measured": ["Measured on AgGaS2 (I-42d): band gap 2.75 eV (298 K).", "Measured on AgGaS2 (chalcopyrite, I-42d): band gap 2.64 eV (298 K, direct).", "Measured on AgGaS2 (chalcopyrite, I-42d): band gap 2.73 eV (300 K)."], "structure": {"cell": {"a": 3.853, "b": 8.062, "c": 5.617}, "sites": [["Ag", "2a", 0, 0.1358, 0], ["Ga", "2a", 0, 0.6283, 0.0201], ["S", "2a", 0, 0.3952, 0.2711], ["S", "2a", 0, 0.8617, 0.2102]], "relaxed_in": "r²SCAN", "starting_structure": "a calculated one from the Alexandria database"}, "ground_state": {"method": "r²SCAN", "program": "dft", "energy_above_hull_meV_per_atom": 109, "magnetic_order": "none"}, "notes_on_the_results": {"notes": ["r²SCAN's gap with the coupling, 0.15 eV, is well under HSE06's with spin–orbit coupling, 0.73, which can make the spin splittings many times too large.", "Without the coupling, neither edge is a threefold level that lies clear of the other bands, so no split-off energy is given.", "Spins at the valence edge: the band's two branches lie within 1 meV of each other. Near the zone-boundary point k = (0, 0.5, 0) they part by 2αk, with a linear coefficient α of 0.12 eV Å along [1 0 0] and next to nothing across it. The spins keep mostly to one axis, along [0 1 0]. Their component along it makes up 98% of their squared length, with each direction of k weighted by its splitting squared. Rashba's pattern makes up 65% of the spins' squared length, with the same weights.", "Spins at the conduction edge: the band's two branches lie within 1 meV of each other. Near Γ they part by 2αk, with a linear coefficient α of 0.23 eV Å along [1 0 0] and next to nothing across it. The spins keep mostly to one axis, along [0 1 0]. Their component along it makes up 100% of their squared length, with each direction of k weighted by its splitting squared. Rashba's pattern makes up 51% of the spins' squared length, with the same weights.", "The remaining notes are on the crystal's structure and ground state.", "The crystal lies 109 meV per atom above another structure of this formula, one from the Materials Project in space group I-42d."]}, "run_times": {"this_property": ["r²SCAN+SOC single point with band energies (8 atoms, 96 k-points, with a search for the band edges over many further k-points): 14 s on 16 vCPUs (AMD EPYC)."]}}